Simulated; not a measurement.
{"formula": "C30H36S4", "space_group": "P-1", "property": "Bader charges", "method": {"name": "r²SCAN+rVV10, with Bader's analysis of the density", "program": "our DFT code", "known_error": "In our tests on over 100 crystals, our DFT code's and VASP's mean charges of an element differed by 0.01 e in the median, and by about 0.3 e at most, in perchlorates, where our DFT code's match a calculation with all the electrons."}, "notes": ["Sites are numbered by element in the order of the structure's list, and are given only where an element's atoms differ by 0.05 e or more.", "A Bader charge is not an oxidation state: in a salt it's usually smaller, and in an alloy it also counts how the atoms share the space.", "Our own script averages the atoms' charges, and gives any maximum of the density on a bond between two like atoms of a non-metal or metalloid to those atoms."], "caution": "The crystal's structure or ground state is in some doubt; see the notes after the results.", "structure": {"cell": {"a": 8.942, "b": 8.96, "c": 9.298, "alpha": 81.76, "beta": 72.51, "gamma": 64.97}, "sites": [["C", "2i", 0.0045, 0.0223, 0.261], ["C", "2i", 0.0186, 0.1258, 0.7663], ["C", "2i", 0.0331, 0.7083, 0.7151], ["C", "2i", 0.0937, 0.8135, 0.7561], ["C", "2i", 0.1133, 0.21, 0.334], ["C", "2i", 0.1594, 0.0859, 0.8434], ["C", "2i", 0.176, 0.4549, 0.3421], ["C", "2i", 0.1906, 0.2365, 0.8587], ["C", "2i", 0.2116, 0.2842, 0.3726], ["C", "2i", 0.2857, 0.5038, 0.3767], ["C", "2i", 0.3389, 0.1916, 0.9274], ["C", "2i", 0.3522, 0.2056, 0.4335], ["C", "2i", 0.3849, 0.3343, 0.938], ["C", "2i", 0.4234, 0.0384, 0.4835], ["C", "2i", 0.4678, 0.7213, 0.9894], ["H", "2i", 0.0476, 0.1889, 0.6579], ["H", "2i", 0.0951, 0.5754, 0.7219], ["H", "2i", 0.1027, 0.7858, 0.1658], ["H", "2i", 0.074, 0.3289, 0.9281], ["H", "2i", 0.0733, 0.537, 0.294], ["H", "2i", 0.1267, 0.0311, 0.9551], ["H", "2i", 0.2063, 0.7695, 0.7977], ["H", "2i", 0.2191, 0.2931, 0.7467], ["H", "2i", 0.2789, -0.0067, 0.7789], ["H", "2i", 0.2864, 0.6252, 0.3649], ["H", "2i", 0.2722, 0.4337, 1.0034], ["H", "2i", 0.3089, 0.1377, 0.0403], ["H", "2i", 0.3442, 0.9697, 0.4994], ["H", "2i", 0.3584, 0.8258, 0.0497], ["H", "2i", 0.4192, 0.3862, 0.8246], ["H", "2i", 0.4523, 0.0942, 0.8604], ["H", "2i", 0.4251, 0.624, 0.9885], ["H", "2i", 0.4945, 0.2376, 0.1271], ["S", "2i", 0.173, 0.999, 0.328], ["S", "2i", 0.4362, 0.3444, 0.4483]], "relaxed_in": "r²SCAN+rVV10", "starting_structure": "a measured one from the Crystallography Open Database"}, "values": {"mean_charges_e": {"C": -0.05, "H": 0.02, "S": 0.21}, "charges_of_unlike_sites_e": {"C1": -0.24, "C2": 0.04, "C3": -0.01, "C4": -0.01, "C5": -0.21, "C6": 0.03, "C7": 0.02, "C8": 0.02, "C9": 0.03, "C10": -0.27, "C11": 0.03, "C12": -0.2, "C13": 0.04, "C14": -0.02, "C15": -0.02, "H1": 0.03, "H2": 0.07, "H3": 0.02, "H4": -0.02, "H5": 0.07, "H6": 0.01, "H7": 0.07, "H8": -0.02, "H9": 0.0, "H10": 0.11, "H11": -0.02, "H12": 0.0, "H13": 0.06, "H14": 0.0, "H15": -0.02, "H16": -0.01, "H17": 0.0, "H18": 0.01}, "mean_basin_volumes_Å3": {"C": 9.9, "H": 6.7, "S": 25.6}}, "ground_state": {"method": "r²SCAN+rVV10", "program": "our DFT code", "energy_above_hull_meV_per_atom": 114, "magnetic_order": "none"}, "notes_on_the_results": {"notes": ["The remaining notes are on the crystal's structure and ground state.", "Its volume ends 6% smaller than in the measured structure from which it began. The calculation leaves out thermal and zero-point expansion.", "In our tests on crystals of molecules, so narrow a gap in r²SCAN+rVV10 was typically 25 to 40% narrower than HSE06's, which may itself be too narrow."]}, "run_times": {"this_property": ["Our DFT code, r²SCAN+rVV10 single point with Bader charges (70 atoms, 80 k-points): 39 s on 16 vCPUs (AMD EPYC)."]}}